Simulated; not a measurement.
{"formula": "CoGa2S4", "space_group": "I-4", "property": "vacancy", "of": {"defect": "Co vacancy", "charge": 0}, "method": {"name": "r²SCAN supercell, relaxed in a fixed cell", "program": "dft", "known_error": "In 25 pure metals the vacancy's energy was 0.3 eV from the measured one on average and up to 1.1 eV off, and five vacancies other than O's in compounds with a gap were 0.2 to 1.1 eV too low; no alloy or metallic compound was checked, and of magnetic compounds only two oxides, whose O vacancies were 0.3 and 0.9 eV too high."}, "notes": ["It is in an antiferromagnetic supercell of 70 atoms that repeats every 11.7 Å.", "In the compound the chemical potential of Co is at most its element's, and wherever it is lower, the vacancy costs less by as much.", "This functional tends to spread holes that may really be localised, with a distortion and a deep level, and no starting structure was made to localise a single one.", "Only the neutral defect was calculated, though in a crystal with a gap a charged one may cost less.", "The remaining notes are on the crystal's structure and ground state.", "r²SCAN can choose the wrong magnetic order, or give one to a crystal that really has none."], "caution": "The crystal's structure or ground state is in some doubt; see the notes after the results.", "values": {"formation_energy_with_its_atom_put_in_its_element_eV": 3.25, "the_same_with_no_atom_moved_eV": 3.45, "element_as": "ferromagnetic fcc Co (space group Fm-3m, lower in r²SCAN than its usual form)", "change_of_net_moment_muB": 3.2}, "structure": {"cell": {"a": 5.275, "c": 10.401}, "sites": [["Co", "2a", 0, 0, 0], ["Ga", "2b", 0, 0, 0.5], ["Ga", "2c", 0, 0.5, 0.25], ["S", "8g", 0.2452, 0.2546, 0.872]], "relaxed_in": "r²SCAN", "starting_structure": "a calculated one from the Materials Project"}, "ground_state": {"method": "r²SCAN", "program": "dft", "energy_above_hull_meV_per_atom": 0, "magnetic_order": "antiferromagnetic"}, "notes_on_the_results": {"notes": ["Relaxing moves the nearest atoms: 4 S by 0.04 Å inwards on average.", "The crystal's gap in r²SCAN is 1.60 eV, and the vacancy leaves 2.0 holes in the valence band or near it. Electrons or holes crowd the band of so small a cell, and an estimate of that, 0.02 eV, has been taken off the energy.", "A learned potential (PET-OMat) gave DFT its first guess, and found no other low minimum by pushing the atoms around this vacancy. Two further starting structures for DFT had a new bond between two of the vacancy's anions. Those gave no clearly lower form. Also relaxed: the same site from a starting structure with bonded anions, 0.20 eV higher (its largest move is S's 0.86 Å and its shortest new contact is S–S at 2.10 Å). A hybrid might put the form with bonded anions lowest, since a functional without exact exchange favours holes that are spread out. HSE with 34.5% exact exchange and spin–orbit coupling puts the Te–Te pair of CdTe's Cd vacancy 0.52 eV under the tetrahedral form (Kavanagh et al., arXiv:2103.00984).", "The remaining notes are on the crystal's structure and ground state.", "Without a U, the gap in r²SCAN of a compound with moments on an open d shell can be several times too narrow."]}, "run_times": {"this_property": ["The learned potential PET-OMat, relaxations of a supercell with a vacancy (69 atoms, 1 defect position): 26 s on 16 vCPUs (Intel Xeon).", "r²SCAN relaxation in a fixed cell, 4 runs (8 k-points, spin-polarised): from 63 s (70 atoms, 4 steps) to 2.2 min (69 atoms, 9 steps) on 16 vCPUs (AMD EPYC), summing to 6.6 min.", "r²SCAN single point, 6 runs (spin-polarised): from 11 s (14 atoms, 40 k-points) to 2.2 min (69 atoms, 18 k-points) on 16 vCPUs, summing to 6.4 min.", "Together these used 3.6 vCPU-hours.", "Its runs, timed or not, include those on the perfect crystal, but not any shared ones behind its element's energy."]}}